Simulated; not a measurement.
{"formula": "BiTeCl", "space_group": "P6_3mc", "property": "relaxed structure and ground state", "method": {"name": "BLYP", "program": "dft", "in_general": "The crystal is relaxed with density functional theory in a plane-wave PAW code, using BLYP, a GGA functional, with spin. DFT starts from a learned potential's guess (PET-MAD or PET-OMat) where that lies near the starting structure, and from the starting structure too where the guess goes far. A few collinear magnetic orders are tried wherever a moment survives, and the relaxation keeps the starting symmetry unless such an order lowers it. All this is at 0 K, for perfectly ordered crystals, without zero-point energy, spin–orbit coupling, a Hubbard U or long-range dispersion forces.", "caveats": ["Spin–orbit coupling, which is left out, may narrow or close this gap. In our tests on 266 insulators with bismuth, pooled over methods from PBE and r²SCAN to hybrids and G₀W₀, it took 0.45 eV off the gap in the median, and up to 1.7."]}, "caution": "Some of these results are doubtful; see the notes after them.", "values": {"volume_Å3_per_atom": 53.83, "density_g_per_cm3": 3.83, "formation_energy_eV_per_atom": -0.631, "band_gap_eV": 1.59, "least_direct_gap_eV": 1.69, "magnetic_order": "none"}, "structure": {"cell": {"a": 4.431, "c": 18.996}, "sites": [["Bi", "2b", "1/3", "2/3", 0], ["Te", "2b", "1/3", "2/3", 0.4078], ["Cl", "2a", 0, 0, 0.0859]], "relaxed_in": "BLYP", "starting_structure": "a calculated one from the Materials Project", "before_relaxation": {"space_group": "P6_3mc", "cell": {"a": 4.284, "c": 13.09}, "sites": [["Bi", "2b", "1/3", "2/3", 0], ["Te", "2b", "1/3", "2/3", 0.3668], ["Cl", "2a", 0, 0, 0.126]]}}, "notes_on_the_results": {"notes": ["Relaxed BiTeCl: space group P6_3mc, 6 atoms in the primitive cell, 53.83 Å³ per atom, 3.83 g/cm³", "Neighbours: Bi has 3 Cl at 3.03 Å and 3 Te at 3.10 Å. Te has 3 Bi at 3.10 Å. Cl has 3 Bi at 3.03 Å.", "The strongest bonds, judged by their lengths, form layers, and the shortest contact between those is Te–Cl at 6.63 Å.", "DFT ends in this structure from a learned potential's guess, which lay near the starting structure.", "Formation energy: −0.631 eV per atom, from rhombohedral Bi (space group R-3m), trigonal Te (space group P3_121) and Cl₂ molecules.", "Magnetism: no moments survive from a start with parallel spins.", "Band gap (BLYP): 1.59 eV, indirect, from a point near k = (0.1, 0.1, 0) to Γ. At their nearest, the two edges' k-points lie 0.28 Å⁻¹ apart. The least direct gap is 1.69 eV, at Γ. Spin–orbit coupling, which is left out, may narrow or close this gap. In our tests on 266 insulators with bismuth, pooled over methods from PBE and r²SCAN to hybrids and G₀W₀, it took 0.45 eV off the gap in the median, and up to 1.7. Here k is in the reciprocal axes of the conventional cell."], "on_the_method": {"caveats": ["Its layers, chains or molecules are all but unbound in this functional, so its volume probably depends on where the relaxation stopped."]}}, "run_times": {"this_calculation": ["BLYP single point (6 atoms, 54 k-points, spin-polarised): 15 s on 4 vCPUs (AMD EPYC).", "BLYP relaxation, 3 runs (6 atoms): from 13 s (50 k-points, 8 steps) to 31 s (54 k-points, 18 steps) on 4 vCPUs (AMD EPYC), summing to 64 s.", "BLYP single point with band energies, 2 runs (6 atoms, 50 k-points): 5 s (bands at 11 k-points) and 30 s (bands at 47 k-points) on 4 vCPUs (AMD EPYC).", "Together these used 7.6 vCPU-minutes."]}}